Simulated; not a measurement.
{"material": "P6₃/mmc Ti₂AlN(0001) on Cmcm ZrSi₂(010)", "family": "joints between two conductors", "design": {"substrate": "ZrSi2", "film": "Ti2AlN", "fit": 1}, "method": "One abrupt interface between two stoichiometric slabs in vacuum, at 0 K, with the film strained to the substrate. Indices are on the axes of each space group's standard setting. Each crystal was relaxed beforehand in r²SCAN+rVV10 in VASP. The learned potential PET-MAD ranked its faces and endings, and with D3 chose the arrangement, and but for magnetic metals and some other magnets set the film's thinning and inner displacements and each slab's far face, which DFT holds as they are. r²SCAN+rVV10 in our DFT code (PAW, 480 eV, dipole correction) relaxed up to 6 Å on each side of the interface, and the same atoms of each slab alone, for up to three pairs of endings. The values are those of the pair with the highest work of separation less the cost of its two cuts, which is the potential's less what the bare slabs gain in DFT.", "check_against_measurements": {"summary": "The works were compared with published values for 30 pairs. The 6 pairs of solid elements, whose values rest on estimated surface energies, were 0.27 J/m² off (root mean square), but the 24 of a metal on a carbide, nitride or boride, mostly measured as liquid drops and then raised by 28% (the median by which the solid metals' calculated surface energies exceed their liquids' measured surface tensions), were 1.3 J/m² too high on average, and their differences hardly beat predicting none (1.15 against 1.26 J/m²). The work functions of 41 faces, nearly all of elements, were 0.31 eV off, and 0.11 eV too low on average. Works between other compounds, and the distance, are unchecked. About a fifth of the library was added after this comparison: most of its magnets, ordered alloys and semimetals, every crystal of over 24 atoms, and those with Pr, Nd or a noble gas.", "properties": {"work of separation": {"bar": "missed, with an error in a change of 1.18 J/m², against a bar of 0.45 and 1.44 for predicting no change", "least_change_taken_as_resolved": "1.45 J/m²"}, "contact potential": {"bar": "missed, with an error in a change of 0.41 eV, against a bar of 0.30 and 0.82 for predicting no change", "least_change_taken_as_resolved": "0.45 eV"}}}, "warnings": ["Nothing tests how far the two crystals would react in time, or whether this interface could be grown. Other faces, endings or oxygen contents can give very different values."], "substrate": {"formula": "ZrSi2", "space_group": "Cmcm", "lattice_lengths_A": [3.682, 14.811, 3.664], "face": "(010)", "cells_in_the_ending": 1, "outer_planes_before_relaxing": "Si₂, Zr at 2.1 Å, Si at 2.9 Å", "on_the_relaxed_bare_face": "each element's outermost atom lies at a depth of 0.0 Å for Si and 2.2 Å for Zr", "bare_work_function_eV": 5.43}, "film": {"formula": "Ti2AlN", "space_group": "P6_3/mmc", "lattice_lengths_A": [2.975, 2.975, 13.605], "face": "(0001)", "cells_in_the_ending": 1, "outer_planes_before_relaxing": "Ti, N at 1.2 Å, Ti at 2.3 Å", "on_the_relaxed_bare_face": "each element's outermost atom lies at a depth of 0.0 Å for Ti, 1.1 Å for N and 4.5 Å for Al", "note": "The lattice lengths are the unstrained crystal's, and the bare levels the strained film's.", "bare_work_function_eV": 4.91}, "fit": "5 cells of Ti₂AlN(0001) on 3 of ZrSi₂(010), with [1-100] along [101], in 40.5 Å² and 76 atoms; the film is strained by +4.8% and +0.8% in the plane and −1.4% along its normal", "values": {"work_of_separation_J_per_m2": 5.38, "shortest_distance_across_A": 2.56, "contact_potential_eV": -0.52}, "standard_errors": {}, "definitions": {"work_of_separation_J_per_m2": "The energy to part the interface into two relaxed slabs, with the film still strained.", "shortest_distance_across_A": "The shortest distance between an atom of the substrate and one of the film.", "contact_potential_eV": "The film's work function less the substrate's, on the bare faces that join."}, "search": ["the learned potential PET-MAD, with D3's dispersion, relaxed 48 placings of 6 pairs of endings, and has a work of separation of 5.62 J/m² for this one", "ZrSi₂ ends, before relaxing and in one cell of its face, in Si₂, Zr at 2.1 Å, Si at 2.9 Å", "Ti₂AlN ends, before relaxing and in one cell of its face, in Ti, N at 1.2 Å, Ti at 2.3 Å"], "other_endings": ["in the same DFT with ZrSi₂ ending in Si, Zr at 0.8 Å, Si₂ at 2.9 Å, which ranks 0.56 J/m² behind: contact potential +0.64 eV and work of separation 4.70 J/m², with a bare work function of 4.27 eV for ZrSi₂ and Ti–Si nearest across (its joined cell's furthest atom, of Si, moved 0.17 Å)", "in the same DFT with ZrSi₂ ending in Zr, Si at 0.8 Å, Si at 2.3 Å, which ranks 1.50 J/m² behind: contact potential +0.86 eV and work of separation 3.65 J/m², with a bare work function of 4.06 eV for ZrSi₂ and Ti–Si nearest across (its joined cell's furthest atom, of Si, moved 1.40 Å; less sure, for a rearranged joined cell and a rearranged bare slab)"], "bonding": "shortest distance across 2.56 Å (Ti–Si, the film's atom first); contacts within 1.17 times their covalent radii and 0.7 Å of both atoms' shortest: Ti–Si 39.5 per nm² at 2.56–2.98 Å", "structure": {"cell_A": [[3.664, 3.682, 0.0], [-7.327, 3.682, 0.0], [0.0, 0.0, 40.32]], "symbols": "Zr Si Si Zr Si Si Zr Si Si Zr Si Si Zr Si Si Zr Si Si Zr Si Si Zr Si Si Zr Si Si Zr Si Si Zr Si Si Zr Si Si Al Ti N Ti Al Ti N Ti Al Ti N Ti Al Ti N Ti Al Ti N Ti Al Ti N Ti Al Ti N Ti Al Ti N Ti Al Ti N Ti Al Ti N Ti", "substrate_atoms": 36, "positions_from_the_learned_potential_A": [[-0.92, 3.68, 7.34], [-2.75, 5.52, 7.68], [-0.92, 5.52, 9.37], [-2.75, 3.68, 10.27], [-2.75, 5.52, 12.38], [-0.92, 3.68, 12.39], [-0.92, 5.52, 14.52], [-2.75, 3.68, 15.32], [-4.58, 3.69, 16.86], [-2.74, 5.53, 17.74], [-6.53, 3.77, 19.81], [-0.83, 5.41, 19.81], [-4.58, 3.68, 7.34], [0.91, 1.84, 7.68], [-4.58, 5.52, 9.37], [-6.41, 3.68, 10.27], [0.92, 1.84, 12.38], [-4.58, 3.68, 12.39], [-4.58, 5.52, 14.52], [-6.41, 3.68, 15.32], [2.75, 3.68, 16.84], [0.93, 1.83, 17.61], [0.93, 3.67, 19.68], [-4.65, 5.6, 19.78], [2.74, 3.68, 7.34], [-2.75, 1.84, 7.68], [-0.92, 1.84, 9.37], [0.91, 3.68, 10.27], [-2.75, 1.84, 12.38], [2.75, 3.68, 12.39], [-0.92, 1.84, 14.52], [0.92, 3.68, 15.32], [-0.92, 3.69, 16.85], [-2.76, 1.85, 17.61], [-2.67, 3.62, 19.78], [-0.93, 1.86, 19.68], [-1.75, 2.11, 32.98], [-3.45, 2.61, 30.77], [0.7, 4.58, 29.63], [-1.74, 2.13, 28.5], [-3.44, 2.63, 26.32], [-1.72, 2.12, 24.12], [0.71, 4.57, 22.99], [-3.47, 2.61, 21.98], [-3.95, 4.32, 32.98], [-5.65, 4.82, 30.77], [-5.16, 3.11, 29.63], [-3.94, 4.34, 28.5], [-5.64, 4.83, 26.32], [-3.93, 4.35, 24.15], [-5.18, 3.09, 23.03], [-5.66, 4.81, 21.98], [-1.02, 5.05, 32.98], [-2.72, 5.56, 30.77], [-2.23, 3.84, 29.63], [-1.01, 5.07, 28.5], [-2.71, 5.57, 26.32], [-1.02, 5.07, 24.14], [-2.23, 3.86, 23.04], [-2.73, 5.55, 21.74], [1.18, 2.84, 32.98], [-0.52, 3.35, 30.77], [-0.03, 1.63, 29.63], [1.19, 2.86, 28.5], [-0.51, 3.36, 26.32], [1.18, 2.88, 24.12], [-0.05, 1.64, 22.99], [-0.58, 3.4, 21.78], [-6.88, 3.58, 32.98], [2.41, 4.09, 30.77], [-4.43, 6.05, 29.63], [-6.87, 3.6, 28.5], [2.42, 4.1, 26.32], [-6.88, 3.59, 24.14], [-4.41, 6.05, 23.04], [2.45, 4.03, 21.78]], "relaxed_positions_A": [[-0.92, 3.68, 7.34], [-2.75, 5.52, 7.68], [-0.92, 5.52, 9.37], [-2.75, 3.68, 10.27], [-2.75, 5.52, 12.38], [-0.92, 3.68, 12.39], [-0.92, 5.52, 14.52], [-2.75, 3.68, 15.32], [-4.58, 3.68, 16.85], [-2.75, 5.52, 17.78], [-6.53, 3.75, 19.87], [-0.85, 5.4, 19.88], [-4.58, 3.68, 7.34], [0.91, 1.84, 7.68], [-4.58, 5.52, 9.37], [-6.41, 3.68, 10.27], [0.92, 1.84, 12.38], [-4.58, 3.68, 12.39], [-4.58, 5.52, 14.52], [-6.41, 3.68, 15.32], [2.75, 3.68, 16.84], [0.92, 1.83, 17.64], [0.93, 3.66, 19.75], [-4.64, 5.56, 19.83], [2.74, 3.68, 7.34], [-2.75, 1.84, 7.68], [-0.92, 1.84, 9.37], [0.91, 3.68, 10.27], [-2.75, 1.84, 12.38], [2.75, 3.68, 12.39], [-0.92, 1.84, 14.52], [0.92, 3.68, 15.32], [-0.92, 3.68, 16.84], [-2.76, 1.85, 17.64], [-2.71, 3.63, 19.83], [-0.95, 1.86, 19.76], [-1.72, 2.13, 33.1], [-3.42, 2.63, 30.9], [0.73, 4.6, 29.75], [-1.71, 2.14, 28.63], [-3.41, 2.64, 26.44], [-1.7, 2.12, 24.21], [0.72, 4.57, 23.08], [-3.46, 2.61, 22.06], [-3.92, 4.33, 33.1], [-5.62, 4.84, 30.9], [-5.13, 3.12, 29.75], [-3.91, 4.35, 28.63], [-5.61, 4.85, 26.44], [-3.91, 4.35, 24.25], [-5.15, 3.1, 23.12], [-5.64, 4.8, 22.06], [-0.99, 5.07, 33.1], [-2.69, 5.58, 30.9], [-2.2, 3.86, 29.75], [-0.98, 5.09, 28.63], [-2.68, 5.59, 26.44], [-1.0, 5.06, 24.24], [-2.22, 3.86, 23.13], [-2.73, 5.55, 21.87], [1.21, 2.86, 33.1], [-0.49, 3.37, 30.9], [-0.0, 1.65, 29.75], [1.22, 2.88, 28.63], [-0.48, 3.38, 26.44], [1.2, 2.89, 24.21], [-0.02, 1.64, 23.09], [-0.57, 3.41, 21.88], [-6.85, 3.6, 33.1], [2.44, 4.1, 30.9], [-4.4, 6.07, 29.75], [-6.84, 3.62, 28.63], [2.45, 4.12, 26.44], [-6.86, 3.59, 24.24], [-4.4, 6.05, 23.13], [2.48, 4.03, 21.88]], "largest_force_eV_per_A": 0.016}, "run_times": ["structure search with the learned potential PET-MAD and D3 (76 atoms): 114 s on 16 vCPUs (Intel Xeon).", "r²SCAN+rVV10 relaxation of a slab in our DFT code, 7 runs (36 to 76 atoms): 25 to 166 s each on 16 vCPUs (AMD EPYC).", "r²SCAN+rVV10 single point of a slab in our DFT code, 7 runs (36 to 76 atoms): 16 to 243 s each on 16 vCPUs (AMD EPYC, Intel Xeon)."]}